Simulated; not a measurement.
{"defect": "a vacancy of Si", "place": "1.7 Å into the Si from interface 1, the upper (001) face of Si under SiO₂", "stack": "Hf₀.₅Zr₀.₅O₂/SiO₂ on Si(001)", "series": ["the vacancy at site 85 in a stack of HfO₂/SiO₂ on Si(001), and in stacks of the same bonding, by the high-κ layer's share of Zr"], "model": "The clean cell has 289 atoms and is 10.9 × 10.9 Å in the plane. It repeats 16 Å of Si, 6 Å of amorphous SiO₂, 10 Å of amorphous Hf₀.₅Zr₀.₅O₂ and 6 Å of amorphous SiO₂, with no vacuum. The cell is a periodic stack of 16 Å of Si(001), at its own r²SCAN lattice in the plane, and 10 Å of amorphous Hf₀.₅Zr₀.₅O₂, of about 7.5 g/cm³, with 6 Å of amorphous SiO₂ between them on each side. The channel's two faces have 24 Si–O and 4 Si–H bonds, and 2 Si–Si between their own atoms. The film has just enough oxygen to close every shell. The learned potentials NEP89 and PET-MAD melted the film and cooled it over about 160 ps, with restraints that kept the faces' chosen bonds, the layers and a small dipole, and kept it from crystallising. It was chosen from several such quenches for a clean gap and a weak field in the channel, in r²SCAN, as HfO₂/SiO₂ on Si(001), whose elements were then changed. r²SCAN made and undid 12 defects in it, to let it settle, and relaxed its atoms and its period. A real interface has many local structures, and this is only one model.", "method": "Plane-wave PAW DFT in our DFT code, with waves that fade out about a cutoff of 510 eV and end at 561, the one k-point (¼, ¼, ¼) and 0.01 eV of Gaussian smearing. The meta-GGA r²SCAN and the screened hybrid HSE06 each relaxed all the atoms, at a fixed lattice. The learned potential PET-MAD, which knows no charge, relaxed 72 starts near this site and proposed 32 forms. Rough neutral single points, and then the relaxed states' orbitals, suggested which charges could be stable with the Fermi level between about -1.6 and 2.7 eV on HSE06's scale below. No charge past ±4 was tried, nor past ±2 in a cell that differs from the clean one only by an O atom or an added H. r²SCAN relaxed the likeliest forms, and some that were built by rule, with the charge +4, +3, +2, +1, 0, −1, −2, −3 or −4. In each charge that it held, it also relaxed any new form among the lowest two that another learned potential found from those forms and 32 or more distortions. That search had two rounds, whose starts and forms are counted together, repeats included. The second had more and other distortions, and handed up to twice as many forms to r²SCAN. HSE06 relaxed the lowest of them and further starts, with the charge +2, +1, 0, −1 or −2. Each charge's lowest state was then solved again, in every functional, with a free spin and a search for lower electronic states. A charge counts only if it stays at the defect. Its periodic images are removed by this study's own solution of Komsa and Pasquarello's model, with a Gaussian charge and a fitted dipole between layers of calculated permittivity, lined up at the far atoms. As a check, HSE06 relaxed each state again in a cell of twice the area, without that search. A layer's band edges are calculated apart, in the same functional on a k-mesh, and lined up by the potential at its inner atoms. They are the bulk material's, and lack a thin layer's confinement, though a monolayer's are those of the lone sheet. A crystal's have r²SCAN's shift from spin–orbit coupling, which nothing else has, and a glass's lie in the tails of its bands. No energy has vibrations or temperature.", "known_errors": "Against 10 measured levels of dangling bonds at Si and SiC under SiO₂, HSE06 was 0.58 eV off on average (28% of the gap). That failed our check, as it did no better between like cases than predicting no change. On Si its +1/0 levels were on average 0.31 eV too low (28%), and its 0/−1 levels 0.13 eV too high (12%). On SiC those of a C adatom over a second-layer C, which may not be the measured centre, were 2.01 eV too high (62%). Against 46 measured levels of main-group defects in bulk crystals, placed in the middle of such stacks' channels, HSE06 gave a value for 43, and was 0.13 eV off on average (7% of the gap). That missed our marks, but beat predicting no change between like cases. Against 24 measured levels of transition metals placed likewise, HSE06 was 0.18 eV off on average (13% of the gap). That passed our check. Against 9 measured levels in insulators, which are less surely assigned, HSE06 gave a value for 7, and was 0.54 eV off on average (8% of the insulator's calculated gap), mostly too low. That missed our marks, but beat predicting no change between like cases. Against 36 measured valence offsets at insulators, HSE06 was 0.73 eV off on average (36% of their size), mostly too low. That missed our marks, but beat predicting no change between like cases. HSE06's isotropic hyperfine couplings were a median of 22% from 9 measured ones. That missed our marks, but beat predicting no change between like cases. This stack's HSE06 barrier for holes from Si into amorphous SiO₂, as a mean over its interfaces, is 0.60 eV (13%) under the median of 4 laboratories' measurements. This stack's HSE06 barrier for electrons from the valence edge of Si into amorphous SiO₂, as a mean over its interfaces, is 0.63 eV (15%) under the median of 2 laboratories' measurements. A 4×4 k-mesh moved r²SCAN's formation energies of seven defects by up to 0.03 eV (about 1%) in a stack on Si that is 12 Å wide, and a Si vacancy's by 0.18 eV (about 5%) in one of 11 Å. The search for forms had one round unless the method says two, and it can miss a lower one, above all in a glass. After one round, a harder search put some charge over 0.1 eV lower in r²SCAN in 18 of 70 random defects, by 0.55 eV on average (19% of those formation energies) and up to 1.3. After two, a third round did so in 8 of 50 others, by 0.47 eV on average (23% of those formation energies) and up to 1.0. A state with fewer than two unpaired electrons had our DFT code's light search for lower electronic states, and its standard one lowered none of 180 such states. In 139 defects, VASP's r²SCAN levels on the same structures differed by 0.02 eV on average (0.8% of the first layer's HSE06 gap).", "notes": ["In r²SCAN charge +1 lies 0.71 eV lower, by its relaxation alone, once the defect has moved to a site nearby, which isn't counted here.", "In r²SCAN charge −2 lies 0.50 eV lower, by its relaxation alone, once the defect has moved to a site nearby, which isn't counted here.", "In HSE06's charge +2 and +1 a neighbouring O has moved into the vacant site and left its own, which makes another defect. So a level between such a charge and another joins two different defects.", "In HSE06 these atoms have left their sites in the clean stack, by up to 4.2 Å: in charge +1, 0, −1 and −2, O97. The energies and levels of such a charge include that rearrangement.", "In charge −2 the atoms ended in different forms in HSE06 and r²SCAN, so part of their difference is one of structure.", "A cell of twice the area moves HSE06's energy of charge −2 by +0.21 eV, so the values aren't converged to better than that.", "At a level outside the gap of Si, one of the two charges would in time give its carrier to those bands. It stays at the defect here, since this thin cell's gap is wider or its own atoms hold it."], "conventions": "Edges, levels and orbitals count from each functional's own valence edge of Si, where that layer comes nearest to the defect. A formation energy has the Fermi level there, and exchanges atoms with Si. A solid element has its r²SCAN structure, a dense k-mesh, and no spin unless it's Cr, Mn, Fe, Co or Ni. Atoms keep their numbers in the clean stack. The near atoms' places count from the defect's centre, with z across the layers. Each is at its periodic image nearest that, so a bond may cross the cell's edge. An IAO charge is an atom's charge in our DFT code's intrinsic atomic orbitals. A distortion includes any shift of whole layers against each other, which so small a cell can exaggerate.", "the_site_in_the_clean_stack_in_HSE06": {"atoms": [{"atom": "Si85", "bonds_angstrom": ["Si 2.367", "Si 2.369", "Si 2.380", "Si 2.390"], "bond_angles_degrees": [99.9, 102.3, 106.9, 113.9, 114.9, 116.4], "iao_charge": -0.18}], "distances_between_its_neighbours_angstrom": [3.63, 3.71, 3.81, 3.97, 4.01, 4.04]}, "band_edges_eV": {"HSE06": {"Si": {"valence": 0.0, "conduction": 1.13}, "amorphous SiO₂": {"valence": -3.97, "conduction": 3.5}, "amorphous Hf₀.₅Zr₀.₅O₂": {"valence": -3.11, "conduction": 2.2}}, "HISS": {"Si": {"valence": 0.0, "conduction": 1.41}, "amorphous SiO₂": {"valence": -4.46, "conduction": 4.08}, "amorphous Hf₀.₅Zr₀.₅O₂": {"valence": -3.54, "conduction": 2.57}}, "TASK": {"Si": {"valence": 0.0, "conduction": 1.0}, "amorphous SiO₂": {"valence": -3.75, "conduction": 4.75}, "amorphous Hf₀.₅Zr₀.₅O₂": {"valence": -2.84, "conduction": 2.16}}, "r²SCAN": {"Si": {"valence": 0.0, "conduction": 0.76}, "amorphous SiO₂": {"valence": -3.37, "conduction": 2.99}, "amorphous Hf₀.₅Zr₀.₅O₂": {"valence": -2.63, "conduction": 1.59}}, "G₀W₀ from HSE06, in the bulk crystal, on HSE06's scale, with no like correction to the defect's levels": {"known_error": "G₀W₀'s edges aren't shown to be better than the hybrids'. It has no vertex terms or vibrations, its gap of Si is 1.41 eV, or 26% over the 1.12 measured at room temperature, and a start from r²SCAN made seven crystals' gaps 6 to 15% narrower.", "Si": {"valence": -0.55, "conduction": 0.86}}}, "lowest held charges as the Fermi level rises through the gap of Si": {"HSE06": ["0"], "HISS": ["+2", "+1", "0"], "TASK": ["0"], "r²SCAN": ["0"]}, "charge_transition_levels": [{"charges": "+2/+1", "eV": {"HSE06": -0.04, "HISS": 0.01, "TASK": -0.12}, "against Si": {"under the valence edge": ["HSE06", "TASK"], "in the gap": ["HISS"]}, "in_HSE06": {"both_charges_can_be_the_lowest": false, "mass_weighted_distortion_angstrom_root_u": 2.4, "from the edges of Si, eV": {"over_valence": -0.04, "under_conduction": 1.16}, "from the edges of amorphous SiO₂, eV": {"over_valence": 3.93, "under_conduction": 3.54}, "from the edges of amorphous Hf₀.₅Zr₀.₅O₂, eV": {"over_valence": 3.07, "under_conduction": 2.24}, "at the fixed atoms of charge +2": {"relaxation_energy_eV": 0.21}, "eV in a cell of twice the area": -0.05}}, {"charges": "+2/0", "eV": {"HSE06": -0.09, "HISS": 0.09, "TASK": -0.43}, "against Si": {"under the valence edge": ["HSE06", "TASK"], "in the gap": ["HISS"]}, "in_HSE06": {"both_charges_can_be_the_lowest": true, "mass_weighted_distortion_angstrom_root_u": 13.2, "note": "The two charges differ in their bonds, so the distortion and any relaxation energy include that rebonding, which may have a barrier.", "from the edges of Si, eV": {"over_valence": -0.09, "under_conduction": 1.22}, "from the edges of amorphous SiO₂, eV": {"over_valence": 3.88, "under_conduction": 3.59}, "from the edges of amorphous Hf₀.₅Zr₀.₅O₂, eV": {"over_valence": 3.02, "under_conduction": 2.29}, "eV in a cell of twice the area": -0.12}}, {"charges": "+1/0", "eV": {"HSE06": -0.15, "HISS": 0.16, "TASK": -0.74, "r²SCAN": -0.41}, "against Si": {"under the valence edge": ["HSE06", "TASK", "r²SCAN"], "in the gap": ["HISS"]}, "in_HSE06": {"both_charges_can_be_the_lowest": false, "mass_weighted_distortion_angstrom_root_u": 12.5, "note": "The two charges differ in their bonds, so the distortion and any relaxation energy include that rebonding, which may have a barrier.", "from the edges of Si, eV": {"over_valence": -0.15, "under_conduction": 1.27}, "from the edges of amorphous SiO₂, eV": {"over_valence": 3.82, "under_conduction": 3.65}, "from the edges of amorphous Hf₀.₅Zr₀.₅O₂, eV": {"over_valence": 2.96, "under_conduction": 2.35}, "at the fixed atoms of charge +1": {"relaxation_energy_eV": 1.1}, "eV in a cell of twice the area": -0.19}}, {"charges": "0/−1", "eV": {"HSE06": 1.34, "HISS": 1.53, "TASK": 1.74, "r²SCAN": 1.04}, "against Si": {"over the conduction edge": ["HSE06", "HISS", "TASK", "r²SCAN"]}, "in_HSE06": {"both_charges_can_be_the_lowest": false, "mass_weighted_distortion_angstrom_root_u": 12.7, "note": "The two charges differ in their bonds, so the distortion and any relaxation energy include that rebonding, which may have a barrier.", "from the edges of Si, eV": {"over_valence": 1.34, "under_conduction": -0.21}, "from the edges of amorphous SiO₂, eV": {"over_valence": 5.31, "under_conduction": 2.17}, "from the edges of amorphous Hf₀.₅Zr₀.₅O₂, eV": {"over_valence": 4.44, "under_conduction": 0.87}, "at the fixed atoms of charge −1": {"relaxation_energy_eV": 0.86}, "eV in a cell of twice the area": 1.38}}, {"charges": "0/−2", "eV": {"HSE06": 1.24, "HISS": 1.53, "TASK": 1.33, "r²SCAN": 1.12}, "against Si": {"over the conduction edge": ["HSE06", "HISS", "TASK", "r²SCAN"]}, "in_HSE06": {"both_charges_can_be_the_lowest": true, "mass_weighted_distortion_angstrom_root_u": 11.8, "note": "The two charges differ in their bonds, so the distortion and any relaxation energy include that rebonding, which may have a barrier.", "from the edges of Si, eV": {"over_valence": 1.24, "under_conduction": -0.11}, "from the edges of amorphous SiO₂, eV": {"over_valence": 5.21, "under_conduction": 2.26}, "from the edges of amorphous Hf₀.₅Zr₀.₅O₂, eV": {"over_valence": 4.35, "under_conduction": 0.96}, "eV in a cell of twice the area": 1.34}}, {"charges": "−1/−2", "eV": {"HSE06": 1.14, "HISS": 1.53, "TASK": 0.92}, "against Si": {"over the conduction edge": ["HSE06", "HISS", "r²SCAN"], "in the gap": ["TASK"]}, "in_HSE06": {"both_charges_can_be_the_lowest": false, "mass_weighted_distortion_angstrom_root_u": 4.9, "that without the shift of the whole Si against the rest": 4.2, "from the edges of Si, eV": {"over_valence": 1.14, "under_conduction": -0.02}, "from the edges of amorphous SiO₂, eV": {"over_valence": 5.11, "under_conduction": 2.36}, "from the edges of amorphous Hf₀.₅Zr₀.₅O₂, eV": {"over_valence": 4.25, "under_conduction": 1.06}, "at the fixed atoms of charge −2": {"relaxation_energy_eV": 0.3}, "eV in a cell of twice the area": 1.31}}], "U = E(q+1) + E(q−1) − 2E(q), in eV, by q": {"+1": {"HSE06": -0.11, "HISS": 0.15, "TASK": -0.62}, "0": {"HSE06": 1.48, "HISS": 1.36, "TASK": 2.48, "r²SCAN": 1.45}, "−1": {"HSE06": -0.19, "HISS": 0.0, "TASK": -0.82}}, "charge_states": [{"charge": "+2", "formation_energy_eV": {"HSE06": 3.18, "HISS": 3.21}, "in_HSE06": {"net_spin_moment_mu_B": 0, "atoms": [{"atom": "Si77", "bonds_angstrom": {"Si82": 2.305, "Si69": 2.316, "Si66": 2.338}, "bond_angles_degrees": [117.0, 117.9, 118.8], "iao_charge": 0.24, "iao_charge_in_the_clean_stack": 0.0}, {"atom": "Si94", "bonds_angstrom": {"O105": 1.63, "O97": 1.691, "Si86": 2.358, "Si91": 2.43}, "bond_angles_degrees": [98.7, 105.4, 105.6, 110.8, 112.7, 123.3], "iao_charge": 1.06, "iao_charge_in_the_clean_stack": 1.07}, {"atom": "Si80", "bonds_angstrom": {"O97": 1.706, "Si70": 2.361, "Si88": 2.365, "Si71": 2.398}, "bond_angles_degrees": [103.4, 105.5, 105.9, 106.8, 111.9, 123.2], "iao_charge": 0.53, "iao_charge_in_the_clean_stack": 0.0}, {"atom": "Si95", "bonds_angstrom": {"O106": 1.563, "O99": 1.579, "Si84": 2.285}, "bond_angles_degrees": [113.6, 120.0, 124.1], "iao_charge": 1.34, "iao_charge_in_the_clean_stack": 1.08}, {"atom": "Si91", "bonds_angstrom": {"H102": 1.463, "Si81": 2.32, "Si88": 2.323, "Si94": 2.43}, "bond_angles_degrees": [101.3, 104.2, 104.3, 109.5, 113.2, 123.7], "iao_charge": 0.03, "iao_charge_in_the_clean_stack": 0.67}, {"atom": "O97", "bonds_angstrom": {"Si94": 1.691, "Si80": 1.706}, "bond_angles_degrees": [124.1], "iao_charge": -0.89, "iao_charge_in_the_clean_stack": -0.89}], "distances_across_the_defect_angstrom": {"Si94–Si80": 3.0, "Si77–Si80": 4.19, "Si80–Si95": 4.23, "Si77–Si94": 4.4, "Si94–Si95": 4.49, "Si77–Si95": 5.05}, "new_bonds_angstrom": {"Si80–O97": 1.71, "Si91–Si94": 2.43}, "broken_bonds_angstrom": {"Si91–O97": 3.16}, "largest_move_of_a_host_atom_angstrom": {"within 5 Å": 2.67, "beyond": 0.71}, "localised_orbitals": [{"spin": "both", "filling": 0.0, "share_on_the_near_atoms": 0.6, "largest_shares": {"Si77": 0.39}}, {"eV": 0.81, "spin": "both", "filling": 0.0, "share_on_the_near_atoms": 0.45, "largest_shares": {"Si84": 0.05, "Si92": 0.05, "Si93": 0.04}}], "included_correction_for_periodic_images_eV": -0.23, "near_atoms_angstrom": {"O97": [0.84, -0.02, -0.18], "Si94": [1.84, -0.85, 0.91], "Si80": [1.42, 1.09, -1.34], "O105": [1.03, -1.38, 2.22], "Si77": [-1.61, -1.79, -1.66], "Si95": [-1.49, 2.09, 1.57], "O99": [0.03, 2.51, 1.67], "Si71": [-0.03, 2.45, -2.69], "Si88": [2.75, 2.58, -0.06], "O106": [-2.07, 1.49, 2.89], "Si91": [3.67, 0.74, 1.02], "Si86": [2.73, -2.79, -0.08], "Si66": [-2.76, -0.1, -2.8], "Si70": [2.72, -0.16, -2.86], "Si82": [-2.76, -2.89, 0.0], "Si69": [0.07, -2.91, -2.8], "Si84": [-2.91, 2.82, -0.07], "Si96": [1.24, 3.64, 1.43], "H102": [4.37, 1.08, 2.26], "Si81": [5.32, -0.2, -0.32]}}, "change of HSE06's formation energy in a cell of twice the area, eV": 0.05}, {"charge": "+1", "formation_energy_eV": {"HSE06": 3.14, "HISS": 3.22, "r²SCAN": 3.35}, "in_HSE06": {"net_spin_moment_mu_B": 1, "atoms": [{"atom": "Si77", "bonds_angstrom": {"Si69": 2.33, "Si82": 2.332, "Si66": 2.337}, "bond_angles_degrees": [111.5, 111.6, 112.5], "iao_charge": -0.03, "iao_charge_in_the_clean_stack": 0.0}, {"atom": "Si94", "bonds_angstrom": {"O105": 1.637, "O97": 1.676, "Si86": 2.359, "Si91": 2.429}, "bond_angles_degrees": [97.2, 105.2, 106.8, 111.4, 112.2, 123.9], "iao_charge": 1.05, "iao_charge_in_the_clean_stack": 1.07}, {"atom": "Si80", "bonds_angstrom": {"O97": 1.699, "Si88": 2.36, "Si70": 2.362, "Si71": 2.402}, "bond_angles_degrees": [100.7, 105.2, 106.7, 107.3, 112.3, 124.7], "iao_charge": 0.53, "iao_charge_in_the_clean_stack": 0.0}, {"atom": "Si95", "bonds_angstrom": {"O106": 1.57, "O99": 1.58, "Si84": 2.284}, "bond_angles_degrees": [111.9, 120.5, 124.7], "iao_charge": 1.33, "iao_charge_in_the_clean_stack": 1.08}, {"atom": "Si91", "bonds_angstrom": {"H102": 1.465, "Si81": 2.317, "Si88": 2.328, "Si94": 2.429}, "bond_angles_degrees": [100.7, 103.6, 104.6, 109.9, 112.6, 124.7], "iao_charge": 0.02, "iao_charge_in_the_clean_stack": 0.67}, {"atom": "O97", "bonds_angstrom": {"Si94": 1.676, "Si80": 1.699}, "bond_angles_degrees": [126.5], "iao_charge": -0.88, "iao_charge_in_the_clean_stack": -0.89}], "distances_across_the_defect_angstrom": {"Si94–Si80": 3.01, "Si77–Si80": 3.92, "Si77–Si94": 4.18, "Si80–Si95": 4.19, "Si94–Si95": 4.49, "Si77–Si95": 4.73}, "new_bonds_angstrom": {"Si80–O97": 1.7, "Si91–Si94": 2.43}, "broken_bonds_angstrom": {"Si91–O97": 3.12}, "largest_move_of_a_host_atom_angstrom": {"within 5 Å": 2.58, "beyond": 0.62}, "hirshfeld_spins": {"Si77": 0.53}, "hyperfine_couplings_MHz": [{"atom": "Si77", "isotope": "Si-29", "isotropic": -272.1, "principal_values": [-407.2, -204.8, -204.2]}, {"atom": "Si74", "isotope": "Si-29", "isotropic": -37.9, "principal_values": [-49.1, -33.0, -31.5]}, {"atom": "O97", "isotope": "O-17", "isotropic": -36.0, "principal_values": [-44.8, -31.6, -31.5]}, {"atom": "Si69", "isotope": "Si-29", "isotropic": 8.8, "principal_values": [6.1, 9.3, 11.1]}], "localised_orbitals": [{"eV": -0.35, "spin": "up", "filling": 1.0, "share_on_the_near_atoms": 0.56, "largest_shares": {"Si77": 0.34}}, {"eV": 0.92, "spin": "down", "filling": 0.0, "share_on_the_near_atoms": 0.58, "largest_shares": {"Si77": 0.2, "Si95": 0.14, "O97": 0.04, "Si84": 0.04}}, {"eV": 1.07, "spin": "up", "filling": 0.0, "share_on_the_near_atoms": 0.47, "largest_shares": {"Si95": 0.21, "Si84": 0.06, "Si92": 0.06, "O99": 0.04}}, {"eV": 1.22, "spin": "down", "filling": 0.0, "share_on_the_near_atoms": 0.48, "largest_shares": {"Si77": 0.18, "Si95": 0.07, "Si82": 0.04, "Si69": 0.03}}], "included_correction_for_periodic_images_eV": -0.04, "near_atoms_angstrom": {"O97": [0.91, 0.03, -0.12], "Si80": [1.43, 1.11, -1.33], "Si94": [1.89, -0.83, 0.93], "Si77": [-1.44, -1.57, -1.49], "O105": [1.07, -1.36, 2.25], "Si95": [-1.48, 2.08, 1.52], "O99": [0.03, 2.53, 1.66], "Si71": [-0.03, 2.45, -2.68], "Si88": [2.76, 2.59, -0.06], "O106": [-2.03, 1.46, 2.86], "Si86": [2.74, -2.78, -0.09], "Si66": [-2.74, -0.13, -2.79], "Si91": [3.72, 0.76, 1.02], "Si70": [2.71, -0.16, -2.86], "Si82": [-2.75, -2.88, -0.08], "Si69": [0.01, -2.87, -2.77], "Si84": [-2.92, 2.82, -0.09], "Si96": [1.24, 3.66, 1.41], "H102": [4.43, 1.14, 2.25], "Si81": [5.34, -0.19, -0.33]}}, "change of HSE06's formation energy in a cell of twice the area, eV": 0.04, "higher_forms_without_the_electronic_search": {"r²SCAN": [{"eV_higher": 0.24, "net_spin_moment_mu_B": 1}, {"eV_higher": 1.05, "net_spin_moment_mu_B": 1, "new_bonds_angstrom": {"Si94–O98": 1.91}}]}}, {"charge": "0", "formation_energy_eV": {"HSE06": 2.99, "HISS": 3.38, "r²SCAN": 2.93}, "in_HSE06": {"net_spin_moment_mu_B": 0, "atoms": [{"atom": "Si77", "bonds_angstrom": {"O97": 1.703, "Si82": 2.358, "Si66": 2.375, "Si69": 2.509}, "bond_angles_degrees": [99.0, 101.2, 106.0, 106.2, 111.6, 132.3], "iao_charge": 0.55, "iao_charge_in_the_clean_stack": 0.0}, {"atom": "Si94", "bonds_angstrom": {"O105": 1.67, "Si86": 2.37, "Si91": 2.413}, "bond_angles_degrees": [104.0, 108.3, 121.2], "iao_charge": 0.59, "iao_charge_in_the_clean_stack": 1.07}, {"atom": "Si80", "bonds_angstrom": {"Si70": 2.344, "Si88": 2.356, "Si71": 2.473}, "bond_angles_degrees": [101.8, 102.1, 111.5], "iao_charge": -0.03, "iao_charge_in_the_clean_stack": 0.0}, {"atom": "Si95", "bonds_angstrom": {"O106": 1.621, "O99": 1.643, "O97": 1.662, "Si84": 2.335}, "bond_angles_degrees": [102.2, 108.9, 109.0, 109.9, 112.5, 114.1], "iao_charge": 1.45, "iao_charge_in_the_clean_stack": 1.08}, {"atom": "Si91", "bonds_angstrom": {"H102": 1.47, "Si81": 2.313, "Si88": 2.313, "Si94": 2.413}, "bond_angles_degrees": [97.3, 102.2, 104.4, 110.0, 115.9, 125.9], "iao_charge": 0.07, "iao_charge_in_the_clean_stack": 0.67}, {"atom": "O97", "bonds_angstrom": {"Si95": 1.662, "Si77": 1.703}, "bond_angles_degrees": [158.0], "iao_charge": -0.89, "iao_charge_in_the_clean_stack": -0.89}], "distances_across_the_defect_angstrom": {"Si94–Si80": 2.7, "Si77–Si95": 3.3, "Si80–Si95": 3.64, "Si77–Si80": 3.72, "Si94–Si95": 3.84, "Si77–Si94": 3.95}, "new_bonds_angstrom": {"Si77–O97": 1.7, "Si91–Si94": 2.41, "Si95–O97": 1.66}, "broken_bonds_angstrom": {"Si91–O97": 5.08, "Si94–O97": 3.22}, "largest_move_of_a_host_atom_angstrom": {"within 5 Å": 4.22, "beyond": 0.59}, "included_correction_for_periodic_images_eV": 0.0, "near_atoms_angstrom": {"O97": [-1.13, -0.06, 0.15], "Si95": [-1.31, 1.31, 1.07], "Si80": [1.51, 0.99], "Si77": [-1.49, -1.06], "Si94": [1.94, -0.72, 0.84], "O99": [0.11, 2.11, 1.3], "O105": [1.08, -1.19, 2.19], "O106": [-1.79, 1.03, 2.6], "Si71": [0.04, 2.41, -2.59], "Si69": [-0.02, -2.65, -2.5], "Si88": [2.82, 2.6, -0.07], "Si96": [1.13, 3.41, 1.34], "Si66": [-2.76, -0.05, -2.7], "Si86": [2.73, -2.75, -0.08], "Si84": [-2.85, 2.73, 0.04], "Si70": [2.76, -0.14, -2.83], "Si82": [-2.75, -2.89, -0.01], "Si91": [3.8, 0.81, 1.02], "H102": [4.54, 1.13, 2.25], "Si81": [5.38, -0.18, -0.35]}}, "change of HSE06's formation energy in a cell of twice the area, eV": 0.0, "higher_forms_without_the_electronic_search": {"r²SCAN": [{"eV_higher": 0.54, "net_spin_moment_mu_B": 0, "new_bonds_angstrom": {"Si80–O97": 1.72, "Si91–Si94": 2.55, "Si95–O97": 1.66}, "broken_bonds_angstrom": {"Si91–O97": 3.37, "Si94–O97": 2.79}}, {"eV_higher": 0.59, "net_spin_moment_mu_B": 0, "new_bonds_angstrom": {"Si80–O97": 1.69, "Si91–Si94": 2.43}, "broken_bonds_angstrom": {"Si91–O97": 3.08}}, {"eV_higher": 0.66, "net_spin_moment_mu_B": 0, "new_bonds_angstrom": {"Si91–Si94": 2.47, "Si95–O97": 1.67}, "broken_bonds_angstrom": {"Si91–O97": 3.38}}, {"eV_higher": 0.72, "net_spin_moment_mu_B": 0}, {"eV_higher": 0.95, "net_spin_moment_mu_B": 0, "new_bonds_angstrom": {"Si94–Si251": 2.4, "Si95–O105": 1.67}, "broken_bonds_angstrom": {"O105–Si251": 3.15}}, {"eV_higher": 1.11, "net_spin_moment_mu_B": 0}, {"eV_higher": 1.58, "net_spin_moment_mu_B": 0, "new_bonds_angstrom": {"Si94–O98": 1.88}}, {"eV_higher": 1.82, "net_spin_moment_mu_B": 0, "new_bonds_angstrom": {"Si86–O97": 1.67, "Si91–Si94": 2.49}, "broken_bonds_angstrom": {"Si86–Si94": 3.13, "Si91–O97": 3.23}}]}}, {"charge": "−1", "formation_energy_eV": {"HSE06": 4.33, "HISS": 4.91, "r²SCAN": 3.97}, "in_HSE06": {"net_spin_moment_mu_B": 1, "atoms": [{"atom": "Si77", "bonds_angstrom": {"Si69": 2.343, "Si66": 2.361, "Si82": 2.414}, "bond_angles_degrees": [102.2, 103.6, 108.8], "iao_charge": -0.13, "iao_charge_in_the_clean_stack": 0.0}, {"atom": "Si94", "bonds_angstrom": {"O105": 1.661, "O97": 1.681, "Si91": 2.463, "Si86": 2.497}, "bond_angles_degrees": [91.2, 95.8, 99.2, 110.3, 118.2, 142.4], "iao_charge": 0.98, "iao_charge_in_the_clean_stack": 1.07}, {"atom": "Si80", "bonds_angstrom": {"Si71": 2.326, "Si70": 2.342, "Si88": 2.404}, "bond_angles_degrees": [104.1, 105.8, 109.0], "iao_charge_in_the_clean_stack": 0.0}, {"atom": "Si95", "bonds_angstrom": {"O99": 1.619, "O106": 1.629, "O97": 1.647, "Si84": 2.47}, "bond_angles_degrees": [99.1, 100.5, 103.3, 106.3, 107.4, 136.2], "iao_charge": 1.42, "iao_charge_in_the_clean_stack": 1.08}, {"atom": "Si91", "bonds_angstrom": {"H102": 1.473, "Si88": 2.316, "Si81": 2.349, "Si94": 2.463}, "bond_angles_degrees": [101.5, 103.4, 109.5, 112.2, 114.1, 116.3], "iao_charge": 0.02, "iao_charge_in_the_clean_stack": 0.67}, {"atom": "O97", "bonds_angstrom": {"Si95": 1.647, "Si94": 1.681}, "bond_angles_degrees": [160.5], "iao_charge": -0.89, "iao_charge_in_the_clean_stack": -0.89}], "distances_across_the_defect_angstrom": {"Si94–Si80": 3.25, "Si94–Si95": 3.28, "Si77–Si80": 3.44, "Si80–Si95": 3.61, "Si77–Si94": 3.78, "Si77–Si95": 3.95}, "new_bonds_angstrom": {"Si91–Si94": 2.46, "Si95–O97": 1.65}, "broken_bonds_angstrom": {"Si91–O97": 3.43}, "largest_move_of_a_host_atom_angstrom": {"within 5 Å": 2.77, "beyond": 0.26}, "hirshfeld_spins": {"Si77": 0.28, "Si80": 0.2, "Si82": 0.05, "Si88": 0.05}, "hyperfine_couplings_MHz": [{"atom": "Si77", "isotope": "Si-29", "isotropic": -443.8, "principal_values": [-506.1, -414.2, -411.0]}, {"atom": "Si80", "isotope": "Si-29", "isotropic": -339.3, "principal_values": [-386.6, -317.9, -313.2]}, {"atom": "Si82", "isotope": "Si-29", "isotropic": -57.8, "principal_values": [-65.6, -55.3, -52.4]}, {"atom": "Si88", "isotope": "Si-29", "isotropic": -57.4, "principal_values": [-64.7, -55.1, -52.3]}], "localised_orbitals": [{"eV": -0.18, "spin": "up", "filling": 1.0, "share_on_the_near_atoms": 0.52, "largest_shares": {"Si77": 0.14, "Si80": 0.12, "Si70": 0.03, "O97": 0.03}}, {"spin": "down", "filling": 1.0, "share_on_the_near_atoms": 0.66, "largest_shares": {"Si80": 0.2, "O97": 0.05, "Si71": 0.04}}, {"eV": 0.51, "spin": "up", "filling": 1.0, "share_on_the_near_atoms": 0.67, "largest_shares": {"Si80": 0.21, "Si77": 0.2, "Si88": 0.05, "Si82": 0.05}}, {"eV": 1.36, "spin": "down", "filling": 0.0, "share_on_the_near_atoms": 0.63, "largest_shares": {"Si77": 0.21, "Si80": 0.16, "Si82": 0.05, "Si88": 0.05}}], "included_correction_for_periodic_images_eV": -0.08, "near_atoms_angstrom": {"O97": [0.09, 0.18, 1.18], "Si94": [1.51, -0.72, 1.09], "Si95": [-0.93, 1.46, 1.38], "Si80": [1.16, 1.14, -1.54], "Si77": [-1.25, -1.31, -1.43], "O105": [1.34, -1.63, 2.47], "O99": [0.01, 2.72, 1.8], "O106": [-1.8, 1.18, 2.73], "Si88": [2.55, 2.58, -0.21], "Si91": [3.46, 0.77, 0.92], "Si86": [2.56, -2.65, -0.1], "Si84": [-2.64, 2.6, 0.02], "Si71": [-0.07, 2.6, -2.87], "Si82": [-2.73, -2.75, -0.18], "Si66": [-2.76, -0.08, -2.77], "Si70": [2.63, -0.08, -2.91], "Si69": [-0.05, -2.79, -2.79], "Si96": [1.22, 3.72, 1.39], "H102": [4.09, 1.17, 2.19], "Si81": [5.24, -0.12, -0.32]}}, "change of HSE06's formation energy in a cell of twice the area, eV": 0.05, "higher_forms_without_the_electronic_search": {"HSE06": [{"eV_higher": 0.25, "net_spin_moment_mu_B": 1, "new_bonds_angstrom": {"Si80–Si94": 2.63}}], "r²SCAN": [{"eV_higher": 0.2, "net_spin_moment_mu_B": 1}, {"eV_higher": 0.28, "net_spin_moment_mu_B": 1, "new_bonds_angstrom": {"Si94–Si251": 2.4, "Si95–O105": 1.66}, "broken_bonds_angstrom": {"O105–Si251": 3.07}}, {"eV_higher": 0.32, "net_spin_moment_mu_B": 1, "new_bonds_angstrom": {"Si80–O97": 1.7, "Si91–Si94": 2.4, "Si95–O97": 1.64}, "broken_bonds_angstrom": {"Si91–O97": 3.69, "Si94–O97": 2.95}}, {"eV_higher": 0.4, "net_spin_moment_mu_B": 1, "new_bonds_angstrom": {"Si80–Si94": 2.56}, "broken_bonds_angstrom": {"Si70–Si80": 2.75}}, {"eV_higher": 0.43, "net_spin_moment_mu_B": 1, "new_bonds_angstrom": {"Si80–Si94": 2.62}}, {"eV_higher": 0.62, "net_spin_moment_mu_B": 1}, {"eV_higher": 1.01, "net_spin_moment_mu_B": 1, "new_bonds_angstrom": {"Si86–O97": 1.66, "Si91–Si94": 2.5, "Si94–Si95": 2.57}, "broken_bonds_angstrom": {"Si86–Si94": 3.14, "Si91–O97": 3.29}}]}}, {"charge": "−2", "formation_energy_eV": {"HSE06": 5.47, "HISS": 6.45, "r²SCAN": 5.18}, "in_HSE06": {"net_spin_moment_mu_B": 0, "atoms": [{"atom": "Si77", "bonds_angstrom": {"Si69": 2.355, "Si66": 2.378, "Si82": 2.38}, "bond_angles_degrees": [98.8, 102.4, 103.4], "iao_charge": -0.28, "iao_charge_in_the_clean_stack": 0.0}, {"atom": "Si94", "bonds_angstrom": {"O97": 1.703, "O105": 1.734, "Si91": 2.471, "Si86": 2.557}, "bond_angles_degrees": [84.6, 92.0, 93.8, 111.7, 113.4, 151.7], "iao_charge": 0.88, "iao_charge_in_the_clean_stack": 1.07}, {"atom": "Si80", "bonds_angstrom": {"Si70": 2.347, "Si71": 2.388, "Si88": 2.393}, "bond_angles_degrees": [100.8, 103.7, 109.6], "iao_charge": -0.16, "iao_charge_in_the_clean_stack": 0.0}, {"atom": "Si95", "bonds_angstrom": {"O97": 1.617, "O99": 1.623, "O106": 1.634, "Si84": 2.423}, "bond_angles_degrees": [100.4, 102.3, 103.5, 105.9, 107.2, 134.0], "iao_charge": 1.43, "iao_charge_in_the_clean_stack": 1.08}, {"atom": "Si91", "bonds_angstrom": {"H102": 1.477, "Si88": 2.309, "Si81": 2.356, "Si94": 2.471}, "bond_angles_degrees": [96.1, 100.2, 108.8, 113.6, 113.9, 124.2], "iao_charge": 0.0, "iao_charge_in_the_clean_stack": 0.67}, {"atom": "O97", "bonds_angstrom": {"Si95": 1.617, "Si94": 1.703}, "bond_angles_degrees": [160.7], "iao_charge": -0.9, "iao_charge_in_the_clean_stack": -0.89}], "distances_across_the_defect_angstrom": {"Si94–Si80": 2.74, "Si94–Si95": 3.27, "Si77–Si80": 3.45, "Si77–Si94": 3.48, "Si80–Si95": 3.68, "Si77–Si95": 4.02}, "new_bonds_angstrom": {"Si91–Si94": 2.47, "Si95–O97": 1.62}, "broken_bonds_angstrom": {"Si91–O97": 3.51}, "largest_move_of_a_host_atom_angstrom": {"within 5 Å": 2.88, "beyond": 0.28}, "localised_orbitals": [{"eV": 0.91, "spin": "both", "filling": 1.0, "share_on_the_near_atoms": 0.69, "largest_shares": {"Si77": 0.29, "Si80": 0.1, "Si82": 0.05, "Si88": 0.04}}], "included_correction_for_periodic_images_eV": -0.26, "near_atoms_angstrom": {"O97": [-0.01, 0.36, 1.27], "Si94": [1.39, -0.55, 0.89], "Si80": [1.31, 1.02, -1.35], "Si77": [-1.21, -1.34, -1.28], "Si95": [-1.01, 1.61, 1.44], "O105": [1.21, -1.53, 2.31], "O99": [-0.07, 2.88, 1.84], "O106": [-1.88, 1.34, 2.8], "Si86": [2.54, -2.61, -0.09], "Si71": [-0.01, 2.46, -2.72], "Si91": [3.47, 0.79, 0.96], "Si88": [2.62, 2.62, -0.15], "Si84": [-2.69, 2.63, 0.03], "Si66": [-2.72, -0.18, -2.7], "Si69": [-0.09, -2.8, -2.75], "Si82": [-2.76, -2.78, -0.2], "Si70": [2.67, -0.11, -2.89], "Si96": [3.78, 1.39], "H102": [4.2, 1.13, 2.2], "Si81": [5.23, -0.12, -0.32]}}, "change of HSE06's formation energy in a cell of twice the area, eV": 0.21, "higher_forms_without_the_electronic_search": {"HSE06": [{"eV_higher": 0.39, "net_spin_moment_mu_B": 0, "new_bonds_angstrom": {"Si94–Si95": 2.58}, "broken_bonds_angstrom": {"Si86–Si94": 2.7}}], "r²SCAN": [{"eV_higher": 0.47, "net_spin_moment_mu_B": 0, "new_bonds_angstrom": {"Si86–O97": 1.65, "Si91–Si94": 2.51, "Si94–Si95": 2.52}, "broken_bonds_angstrom": {"Si86–Si94": 3.16, "Si91–O97": 3.3}}]}}], "charges_tried_and_not_held": {"r²SCAN": {"+4": "a hole lay in the stack's own filled states, wholly or in part", "+3": "a hole lay in the stack's own filled states, wholly or in part", "+2": "a hole lay in the stack's own filled states, wholly or in part", "−3": "the charge or a change of bonds went elsewhere in the stack", "−4": "the charge or a change of bonds went elsewhere in the stack"}}, "agreement_of_the_functionals": {"formation_energies_of_one_sign": "5 of 5"}, "run_times": ["r²SCAN relaxation in our DFT code, 67 runs (288 to 289 atoms): 153 to 4,147 s each on 16 vCPUs (AMD EPYC, AMD EPYC 9755, Intel Xeon, Intel Xeon 6975P-C).", "search of the defect's forms with the learned potential PET-MAD, 2 runs (288 atoms): 425 to 578 s each on 16 vCPUs (Intel Xeon).", "r²SCAN single point with a search for lower states in our DFT code (289 atoms): 189 s on 32 vCPUs (AMD EPYC).", "r²SCAN rough single points on the proposed forms in our DFT code, 6 runs (288 atoms): 193 to 447 s each on 16 vCPUs (Intel Xeon).", "r²SCAN relaxation in our DFT code, 23 runs (288 to 289 atoms): 13 to 41 s each on one H100.", "relaxations with a learned potential, and not DFT, 10 runs (288 atoms): 7 to 14 s each on one shared H100.", "r²SCAN single point with a search for lower states in our DFT code, 10 runs (288 atoms): 18 to 77 s each on one H100.", "HSE06 relaxation in our DFT code (289 atoms): 484 s on 32 vCPUs (AMD EPYC).", "HSE06 single point with a search for lower states in our DFT code (289 atoms): 1,316 s on 32 vCPUs (AMD EPYC).", "HSE06 relaxation in our DFT code, 12 runs (288 to 577 atoms): 24 to 124 s each on one H100.", "HSE06 single point with a search for lower states in our DFT code, 10 runs (288 atoms): 57 to 189 s each on one H100.", "HISS single point with a search for lower states in our DFT code, 5 runs (288 atoms): 75 to 95 s each on one H100.", "HISS single point with a search for lower states in our DFT code (289 atoms): 1,552 s on 32 vCPUs (AMD EPYC).", "TASK single point with a search for lower states in our DFT code, 5 runs (288 atoms): 19 to 48 s each on one H100.", "TASK single point with a search for lower states in our DFT code (289 atoms): 173 s on 32 vCPUs (AMD EPYC).", "HSE06 relaxation in our DFT code (578 atoms): 70 s on one H200."]}